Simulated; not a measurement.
{"formula": "GaPaF6", "space_group": "Fm-3m", "property": "electric field gradients and quadrupole couplings", "method": {"name": "r²SCAN", "program": "dft", "known_error": "In our tests on 74 crystals, 83 quadrupole couplings of various elements lay typically 10% from the measured ones, and within 25% four times in five, though small ones can be far off."}, "notes": ["The gradients are for atoms at rest. Vzz is the tensor's principal value of largest size.", "Spin–orbit coupling is left out, which can move the gradients at and beside Pa. In our tests it moved some heavy elements' by next to nothing, and Bi's in Bi₂Se₃ by over half.", "The remaining notes are on the crystal's structure and ground state.", "Few compounds of Pa have been made, so a missing competing phase is likelier than usual.", "Where empty 5f levels set the gap, that in r²SCAN can be far narrower than a hybrid functional's, and we haven't tested it against measurement."], "values": {"sites": {"Ga": {"Vzz_1e21_V_per_m2": 0.0}, "Pa": {"Vzz_1e21_V_per_m2": 0.0}, "F": {"Vzz_1e21_V_per_m2": 4.14, "asymmetry": 0.0, "Vzz_axis": "along ⟨100⟩ (towards a neighbouring Pa)"}}}, "structure": {"cell": {"a": 9.376}, "sites": [["Ga", "4a", 0, 0, 0], ["Pa", "4b", 0.5, 0.5, 0.5], ["F", "24e", 0.2755, 0, 0]], "relaxed_in": "r²SCAN", "starting_structure": "a calculated one from the Alexandria database"}, "ground_state": {"method": "r²SCAN", "program": "dft", "energy_above_hull_meV_per_atom": 181, "magnetic_order": "none"}, "notes_on_the_results": {"notes": ["Among the atoms of F, Vzz lies along 3 different directions.", "By Löwdin's projections, F's p orbital along the axis of Vzz holds 1.77 electrons, and the two across it 1.85 each on average. These counts move charge from anions to cations, so they compare only between sites with like neighbours, and to about 0.03 electron. In our tests an imbalance of under 0.2 electron followed the gradient poorly."]}, "run_times": {"this_property": ["r²SCAN single point with electric field gradients (8 atoms, 6×6×6 k-mesh): 18 s on 4 vCPUs (Intel Xeon).", "r²SCAN single point (8 atoms, 6×6×6 k-mesh): 16 s on 4 vCPUs (Intel Xeon).", "Together these used 2.3 vCPU-minutes."]}}